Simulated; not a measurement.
{"formula": "HoCoO3", "space_group": "Pnma", "property": "relaxed structure and ground state", "method": {"name": "RPBE", "program": "our DFT code", "in_general": "The crystal is relaxed with density functional theory in our DFT code, a plane-wave PAW code, using RPBE, a GGA functional, with spin. DFT starts from a learned potential's guess (PET-MAD or PET-OMat) where that lies near the starting structure, and from the starting structure too where the guess goes far. A few collinear magnetic orders are tried wherever a moment survives, and the relaxation keeps the starting symmetry unless such an order lowers it. All this is at 0 K, for perfectly ordered crystals, without zero-point energy, spin–orbit coupling, a Hubbard U or long-range dispersion forces.", "caveats": ["Holding 4f in the core can leave false steps in formation energy against La and Lu, which keep it in the valence. We haven't measured them in RPBE. A frozen 4f shell overstates the lanthanides' contraction. In our r²SCAN tests against measured cells, insulators' volumes were typically 2% too large with Pr or Nd and 1 to 2% too small with Dy to Tm, against 0.5% too large with Y, La or Lu.", "Our PAW files hold the 4f electrons of Ho in the core, as those of a trivalent ion, so its 4f moments and levels are left out unless a method treats that shell by name."]}, "notes": ["Ho is calculated as trivalent, with its 4f electrons held in the core, so their moment and levels are left out. Its PAW file is pslibrary's, regenerated by Quantum ESPRESSO 7.5's atomic code with an added f projector that was set by agreement with VASP.", "Holding 4f in the core can leave false steps in formation energy against La and Lu, which keep it in the valence. We haven't measured them in RPBE. A frozen 4f shell overstates the lanthanides' contraction. In our r²SCAN tests against measured cells, insulators' volumes were typically 2% too large with Pr or Nd and 1 to 2% too small with Dy to Tm, against 0.5% too large with Y, La or Lu."], "values": {"volume_Å3_per_atom": 10.68, "density_g_per_cm3": 8.46, "formation_energy_eV_per_atom": -2.11, "band_gap_eV": 0.4, "least_direct_gap_eV": 0.4, "magnetic_order_without_4f_moments": "none"}, "structure": {"cell": {"a": 5.539, "b": 7.444, "c": 5.179}, "sites": [["Ho", "4c", 0.0766, 0.25, 0.4779], ["Co", "4a", 0, 0, 0], ["O", "4c", 0.4678, 0.25, 0.6064], ["O", "8d", 0.1973, 0.5529, 0.6907]], "relaxed_in": "RPBE", "starting_structure": "a measured one from the Crystallography Open Database", "before_relaxation": {"space_group": "Pnma", "cell": {"a": 5.416, "b": 7.375, "c": 5.144}, "sites": [["Ho", "4c", 0.068, 0.25, 0.482], ["Co", "4a", 0, 0, 0], ["O", "4c", 0.4747, 0.25, 0.5957], ["O", "8d", 0.1999, 0.5485, 0.6952]]}}, "measured": ["Measured at an unlisted temperature: a = 5.416 Å, b = 7.375 Å and c = 5.144 Å (Alonso et al., Journal of Materials Chemistry 16, 1555, 2006; COD 7221402). The relaxed volume is 3.9% larger. In the measured cell, the relaxed fractional coordinates put every atom within 0.07 Å of its measured place."], "notes_on_the_results": {"notes": ["Relaxed HoCoO₃: space group Pnma, 20 atoms in the primitive cell, 10.68 Å³ per atom, 8.46 g/cm³", "Neighbours: Ho has 8 O at 2.24 to 2.60 Å [1 more O at 3.09 Å]. Co has 6 O (2 at 1.95, 2 at 1.98 and 2 at 1.99 Å) [CoO₆ octahedron]. O1 has 2 Co at 1.95 Å (145° apart) and 2 Ho at 2.24 and 2.27 Å. O2 has 2 Co at 1.98 and 1.99 Å (146° apart) and 3 Ho (1 at 2.28, 1 at 2.44 and 1 at 2.60 Å). The shortest Ho–Co distance is 3.00 Å, Ho–Ho 3.64 Å and Co–Co 3.72 Å.", "Formation energy: −2.110 eV per atom, from hcp Ho (space group P6_3/mmc), ferromagnetic hcp Co (space group P6_3/mmc) and O₂ molecules.", "Magnetism: no moments. No lower state came from starting with parallel or opposed spins. Ho's 4f moment is left out, since its 4f electrons are held in the core.", "Band gap (RPBE): 0.40 eV, direct, at Γ."]}, "run_times": {"this_calculation": ["Our DFT code, RPBE single point, 10 runs (20 atoms): from 5 s (72 k-points, light settings) to 2.4 min (72 k-points, spin-polarised, light settings) on 4 vCPUs, summing to 6.7 min.", "Our DFT code, RPBE single point (40 atoms, 36 k-points, spin-polarised, light settings): 2.9 min on 16 vCPUs (AMD EPYC).", "Our DFT code, RPBE relaxation (20 atoms, 96 k-points, 7 steps): 51 s on 4 vCPUs (AMD EPYC).", "Our DFT code, RPBE relaxation, 3 runs (spin-polarised, 9 steps): from 3.0 min (20 atoms, 160 k-points) to 6.8 min (40 atoms, 96 k-points) on 16 vCPUs (AMD EPYC), summing to 14 min.", "Our DFT code, RPBE relaxation (40 atoms, 96 k-points, spin-polarised, 9 steps): 29 min on 32 vCPUs (Intel Xeon).", "Our DFT code, RPBE relaxation, with its SCF unconverged (40 atoms, 96 k-points, spin-polarised, 1 step): 4.8 min on 16 vCPUs (AMD EPYC).", "Our DFT code, RPBE single point with band energies (20 atoms, 96 k-points, bands at 135 k-points): 8 s on 16 vCPUs (AMD EPYC).", "Our DFT code, RPBE single point with band energies (20 atoms, 96 k-points, bands at 15 k-points): 10 s on 4 vCPUs (AMD EPYC).", "Together these used 22 vCPU-hours."]}}